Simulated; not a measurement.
{"material": "amorphous HfSiO₄ on monolayer WSe₂", "family": "amorphous insulators on monolayer channels", "design": {"channel": "WSe2", "host": "Hf", "guest": "Si", "share": 0.5, "nitrogen": 0}, "what": "one cell of amorphous HfSiO₄", "formula": "Hf18O72Si18", "method": "Quenched from the melt with the learned potential PET-MAD, which also gave the vibrations, and relaxed with its cell in r²SCAN (our DFT code). The gap with vibrations is from one snapshot, so its difference from the gap at rest is noisy. A gap is at Γ. It passes over one filled level for every 20 anions, and up to as many empty ones that are spread over fewer than ten atoms. The optical permittivity is from r²SCAN in VASP.", "check_against_measurements": {"summary": "This method failed its check, against 20 barriers for holes by photoemission on MoS₂ and WS₂ of one or more layers. A change of insulator was 1.31 eV off (root mean square), where 0.5 was allowed and predicting no change gives 1.28. The values were 1.0 eV off, and the worst, one each of TiO₂ and ZnO, 2.5 eV. Three changes of channel on silica were 0.95 eV off, against 0.57. Six conduction edges by internal photoemission were from 0.4 eV too low to 1.4 eV too high. These figures are from before hydrogen was tethered to the anions in the melt. The channel's gap, which the barrier for electrons subtracts, is unchecked, as are the density, the permittivity and the bonds.", "properties": {}}, "caveats": ["By our own rule, a cell is partly crystallised if its cations' strongest Bragg peak is over half a perfect crystal's. Glassy ones have 0.15 to 0.4 of it, and some lie between.", "The hybrid's gaps of these glasses can miss those of real films by about 2 eV either way. Silica's is 9.9 eV against a measured 8.9 (Afanas'ev and Stesmans, 2000)."], "quench_ps": 14.1, "partly_crystallised": false, "density_g_cm3": 5.177, "optical_permittivity_zz": 2.987, "gap_ev": {"r2scan": 5.038, "hse06": 6.16, "dielectric_dependent_pbe0": 7.761, "dielectric_dependent_pbe0_with_vibrations": 7.641}, "cations": {"Hf": {"anions_around": 6.056, "median_bond_angstrom": 2.114}, "Si": {"anions_around": 4.0, "median_bond_angstrom": 1.624}}, "largest_force_left_ev_angstrom": 0.033, "structure_from_learned_potential": {"lattice_angstrom": [[11.693, 0.0, 0.0], [0.0, 11.693, 0.0], [0.0, 0.0, 11.693]], "sites_fractional": [["O", 0.7951, 0.3524, 0.755], ["O", 0.5184, 0.7242, 0.3055], ["O", 0.8848, 0.1276, 0.3825], ["O", 0.1241, 0.1324, 0.7132], ["O", 0.6901, 0.8258, 0.3744], ["O", 0.3147, 0.9494, 0.1977], ["Si", 0.8296, 0.8026, 0.3982], ["Si", 0.8041, 0.3204, 0.8917], ["Si", 0.0889, 0.6654, 0.5972], ["O", 0.5718, 0.3908, 0.3082], ["Si", 0.733, 0.1048, 0.0223], ["O", 0.8361, 0.6991, 0.4895], ["O", 0.2704, 0.2861, 0.4183], ["Si", 0.4927, 0.4615, 0.8767], ["Si", 0.2769, 0.159, 0.9623], ["O", 0.5217, 0.9982, 0.5781], ["Hf", 0.4671, 0.0659, 0.1462], ["O", 0.7674, 0.4384, 0.9574], ["O", 0.7633, 0.594, 0.7863], ["O", 0.6222, 0.5859, 0.1286], ["Hf", 0.0764, 0.7055, 0.3012], ["Hf", 0.3772, 0.9218, 0.5616], ["Hf", 0.2816, 0.8434, 0.0611], ["O", 0.0704, 0.2939, 0.3152], ["O", 0.1254, 0.3999, 0.8155], ["O", 0.5411, 0.9539, 0.2572], ["Hf", 0.8067, 0.7204, 0.6662], ["O", 0.2815, 0.9777, 0.689], ["O", 0.1401, 0.1585, 0.9756], ["O", 0.1598, 0.7356, 0.1135], ["Hf", 0.8295, 0.5018, 0.4279], ["O", 0.6726, 0.0045, 0.7482], ["O", 0.3989, 0.457, 0.1611], ["O", 0.8893, 0.9134, 0.4497], ["Si", 0.1616, 0.2101, 0.3784], ["O", 0.9837, 0.3118, 0.118], ["Hf", 0.5843, 0.7159, 0.0015], ["O", 0.777, 0.662, 0.9984], ["O", 0.9372, 0.0709, 0.6005], ["Hf", 0.5174, 0.5407, 0.2497], ["O", 0.7851, 0.9996, 0.947], ["O", 0.4689, 0.3257, 0.5091], ["O", 0.2968, 0.2895, 0.0204], ["Si", 0.8604, 0.0441, 0.488], ["Si", 0.6513, 0.9716, 0.6155], ["Hf", 0.9702, 0.4174, 0.7238], ["Hf", 0.0444, 0.4539, 0.2277], ["O", 0.6774, 0.8333, 0.5972], ["O", 0.6024, 0.0718, 0.0526], ["O", 0.4319, 0.7717, 0.0545], ["Si", 0.2618, 0.1137, 0.7117], ["O", 0.3618, 0.4787, 0.8406], ["Hf", 0.0672, 0.6284, 0.0075], ["Si", 0.3351, 0.3059, 0.5414], ["O", 0.677, 0.7958, 0.1529], ["O", 0.1321, 0.8717, 0.3015], ["O", 0.9507, 0.5411, 0.8866], ["O", 0.2875, 0.4117, 0.6138], ["O", 0.1875, 0.1037, 0.2916], ["O", 0.8042, 0.1391, 0.1359], ["O", 0.6559, 0.6204, 0.6061], ["O", 0.6284, 0.8404, 0.8991], ["Si", 0.2277, 0.9693, 0.3065], ["Hf", 0.0865, 0.3211, 0.9775], ["O", 0.7212, 0.5875, 0.3257], ["O", 0.3036, 0.964, 0.4215], ["O", 0.8908, 0.7626, 0.2793], ["O", 0.9422, 0.3025, 0.884], ["O", 0.2073, 0.6943, 0.6692], ["O", 0.4506, 0.2313, 0.1649], ["O", 0.1242, 0.4677, 0.0629], ["Hf", 0.2334, 0.5127, 0.7428], ["Si", 0.7275, 0.9214, 0.8473], ["O", 0.1109, 0.1489, 0.4907], ["O", 0.5428, 0.5873, 0.9058], ["O", 0.732, 0.2159, 0.9373], ["O", 0.6776, 0.4057, 0.5083], ["O", 0.3141, 0.1618, 0.8293], ["O", 0.4386, 0.7668, 0.5494], ["O", 0.2285, 0.8759, 0.9069], ["Si", 0.4133, 0.3408, 0.0867], ["O", 0.8498, 0.3739, 0.3101], ["O", 0.994, 0.2906, 0.6212], ["Hf", 0.6898, 0.4648, 0.6733], ["O", 0.729, 0.0476, 0.5297], ["Si", 0.8159, 0.5621, 0.9121], ["O", 0.325, 0.1842, 0.6097], ["O", 0.5019, 0.3711, 0.9832], ["O", 0.0998, 0.7055, 0.4681], ["O", 0.563, 0.4136, 0.7673], ["O", 0.8594, 0.5009, 0.6033], ["Si", 0.5994, 0.8321, 0.2625], ["Hf", 0.7864, 0.651, 0.1767], ["Si", 0.5542, 0.4097, 0.4427], ["Hf", 0.8983, 0.2281, 0.2467], ["O", 0.1806, 0.6339, 0.8744], ["Hf", 0.1266, 0.7849, 0.8112], ["O", 0.1634, 0.566, 0.2673], ["O", 0.9913, 0.7358, 0.6717], ["O", 0.0778, 0.5301, 0.6352], ["O", 0.508, 0.5452, 0.4387], ["O", 0.8189, 0.8416, 0.7806], ["O", 0.9479, 0.5886, 0.1398], ["Hf", 0.5763, 0.7078, 0.4847], ["O", 0.3506, 0.0576, 0.02], ["Si", 0.04, 0.1625, 0.6079], ["O", 0.0106, 0.767, 0.9247], ["O", 0.9703, 0.5547, 0.3556]]}, "structure_after_r2scan": {"lattice_angstrom": [[11.663, -0.249, 0.117], [-0.249, 11.345, 0.02], [0.117, 0.02, 11.812]], "sites_fractional": [["O", 0.799, 0.3529, 0.7561], ["O", 0.5225, 0.7187, 0.3062], ["O", 0.8589, 0.1382, 0.3891], ["O", 0.1066, 0.1321, 0.7146], ["O", 0.6935, 0.8274, 0.3752], ["O", 0.3283, 0.945, 0.2159], ["Si", 0.8327, 0.8106, 0.3951], ["Si", 0.8037, 0.3228, 0.8924], ["Si", 0.099, 0.683, 0.5901], ["O", 0.579, 0.3751, 0.3072], ["Si", 0.729, 0.0995, 0.0205], ["O", 0.8403, 0.7008, 0.4815], ["O", 0.2598, 0.2966, 0.4318], ["Si", 0.4946, 0.459, 0.8788], ["Si", 0.2711, 0.1481, 0.9685], ["O", 0.4924, 0.9671, 0.6076], ["Hf", 0.4708, 0.0607, 0.1531], ["O", 0.7688, 0.4442, 0.9553], ["O", 0.7612, 0.5968, 0.7815], ["O", 0.6316, 0.5825, 0.1271], ["Hf", 0.0788, 0.7068, 0.2913], ["Hf", 0.3455, 0.8795, 0.578], ["Hf", 0.2929, 0.8525, 0.0657], ["O", 0.0675, 0.288, 0.3128], ["O", 0.1281, 0.3972, 0.8134], ["O", 0.5524, 0.9596, 0.2649], ["Hf", 0.813, 0.7225, 0.6585], ["O", 0.2455, 0.965, 0.6981], ["O", 0.1338, 0.1458, 0.9814], ["O", 0.163, 0.7406, 0.1098], ["Hf", 0.8299, 0.5074, 0.4255], ["O", 0.6687, 0.0055, 0.7477], ["O", 0.4059, 0.4546, 0.1622], ["O", 0.8817, 0.9247, 0.4592], ["Si", 0.1567, 0.2119, 0.3843], ["O", 0.9869, 0.3015, 0.1166], ["Hf", 0.5891, 0.719, 0.007], ["O", 0.7847, 0.6733, 0.9949], ["O", 0.9077, 0.0907, 0.6072], ["Hf", 0.5298, 0.5323, 0.2527], ["O", 0.7893, 0.0024, 0.9405], ["O", 0.4699, 0.3058, 0.5078], ["O", 0.2968, 0.2824, 0.0247], ["Si", 0.8351, 0.0535, 0.4958], ["Si", 0.629, 0.9627, 0.6232], ["Hf", 0.9745, 0.4299, 0.7227], ["Hf", 0.0419, 0.4537, 0.2179], ["O", 0.6693, 0.8262, 0.5996], ["O", 0.5975, 0.056, 0.0462], ["O", 0.4414, 0.7817, 0.0644], ["Si", 0.2434, 0.1077, 0.7169], ["O", 0.3619, 0.4756, 0.8527], ["Hf", 0.0732, 0.6406, 0.9924], ["Si", 0.335, 0.3026, 0.5469], ["O", 0.6833, 0.8016, 0.1547], ["O", 0.1274, 0.8803, 0.2967], ["O", 0.9513, 0.5544, 0.8753], ["O", 0.3063, 0.4158, 0.6207], ["O", 0.2065, 0.1074, 0.3059], ["O", 0.7955, 0.1332, 0.1357], ["O", 0.6654, 0.6091, 0.5951], ["O", 0.6324, 0.8361, 0.8941], ["Si", 0.2346, 0.968, 0.3184], ["Hf", 0.0857, 0.3145, 0.9761], ["O", 0.723, 0.5872, 0.3208], ["O", 0.2948, 0.9432, 0.4379], ["O", 0.8942, 0.7754, 0.2761], ["O", 0.9412, 0.3061, 0.8868], ["O", 0.2181, 0.7437, 0.6459], ["O", 0.4546, 0.2283, 0.1654], ["O", 0.1198, 0.4721, 0.0501], ["Hf", 0.2427, 0.509, 0.7484], ["Si", 0.7313, 0.9235, 0.8402], ["O", 0.0941, 0.1423, 0.4903], ["O", 0.5467, 0.5882, 0.9101], ["O", 0.7256, 0.2173, 0.941], ["O", 0.6833, 0.3912, 0.506], ["O", 0.3023, 0.1483, 0.834], ["O", 0.4341, 0.7386, 0.5473], ["O", 0.2567, 0.8758, 0.9084], ["Si", 0.4157, 0.3366, 0.0869], ["O", 0.8525, 0.3793, 0.2984], ["O", 0.0032, 0.3043, 0.6183], ["Hf", 0.6923, 0.4559, 0.6699], ["O", 0.7001, 0.0453, 0.5299], ["Si", 0.816, 0.5725, 0.9054], ["O", 0.3111, 0.179, 0.6159], ["O", 0.5048, 0.3644, 0.9818], ["O", 0.1067, 0.7066, 0.4579], ["O", 0.5611, 0.4129, 0.7666], ["O", 0.8672, 0.5073, 0.601], ["Si", 0.6052, 0.8338, 0.2653], ["Hf", 0.7933, 0.6565, 0.1724], ["Si", 0.5603, 0.3919, 0.4408], ["Hf", 0.8905, 0.2241, 0.2467], ["O", 0.1854, 0.6473, 0.8526], ["Hf", 0.146, 0.8147, 0.8027], ["O", 0.1654, 0.564, 0.2599], ["O", 0.9956, 0.7449, 0.661], ["O", 0.0972, 0.5469, 0.6412], ["O", 0.5156, 0.5294, 0.4381], ["O", 0.8234, 0.848, 0.7709], ["O", 0.9553, 0.599, 0.1332], ["Hf", 0.5777, 0.7003, 0.4847], ["O", 0.3426, 0.0492, 0.0329], ["Si", 0.0277, 0.1671, 0.6087], ["O", 0.0275, 0.7878, 0.9167], ["O", 0.9694, 0.5599, 0.346]]}, "run_times": ["r²SCAN and HSE06 on the channel in our DFT code, 2 runs (3 to 12 atoms): 24 to 45 s each on 16 vCPUs (AMD EPYC, Intel Xeon).", "melt, quench and vibrations of the glass with PET-MAD, 6 runs (108 atoms): 848 to 2,033 s each on 4 vCPUs (AMD EPYC, Intel Xeon).", "r²SCAN relaxation of the glass in our DFT code, 6 runs (108 atoms): 125 to 521 s each on 16 vCPUs (AMD EPYC, Intel Xeon).", "levels of the glass in our DFT code, once with HSE06 and twice with dielectric-dependent PBE0, 6 runs (108 atoms): 339 to 556 s each on 16 vCPUs (AMD EPYC).", "melt and quench of the film with PET-MAD, 16 runs (138 atoms): 853 to 2,186 s each on 4 vCPUs (AMD EPYC, Intel Xeon).", "relaxation of the sheet on the film with PET-MAD and D3, 16 runs (174 atoms): 344 to 822 s each on 4 vCPUs (AMD EPYC).", "r²SCAN+rVV10 relaxation of the stack in our DFT code, 16 runs (174 atoms): 112 to 174 s each on 16 vCPUs (AMD EPYC)."]}